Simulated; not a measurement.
{"formula": "Ag3Al7", "space_group": "P-1", "property": "optical response and colour of a metal", "method": {"name": "r²SCAN", "program": "dft", "known_error": "In our tests on 21 metals, its reflectance near 633 nm missed the measured one by 4 percentage points in the median, but by 19 to 28 in copper, TiN and AuAl₂, and in an earlier test by 38 in VN."}, "notes": ["The spectrum is that of independent particles, without local fields or spin–orbit coupling. The free electrons' damping isn't calculated, but taken as 0.1 eV. The transitions between bands are smeared by 0.1 eV, and their lifetimes, which would smooth peaks and dips, are left out.", "A reflectance is a flat surface's at normal incidence, and the colour is that of its mirror reflection in daylight. They and ε are means over polarisations. The film is free-standing and has that mean ε, and the sunlight is AM1.5G. The sphere is far smaller than the wavelength, and a value for a range is a mean over photon energy. The dip is the lowest clear local minimum from 390 to 750 nm, and its place is only rough.", "r²SCAN puts the filled d bands of Ag too high, so any transitions from them begin too low, in a true metal by some tenths of an eV.", "The lowest plasmon is taken as the first energy at which ε₁ rises through zero with an ε₂ under 2, or under 5 if that zero is sharp. The strongest peak of energy loss can lie far higher. Over 8 eV ε₁ often grazes zero, so the plasmon can be many eV wide, and another zero could have counted. Its energy hasn't been tested against measurement."], "values": {"unscreened_plasma_energy_of_free_electrons_eV": 8.24, "least_unscreened_plasma_energy_over_polarisations_eV": 7.35, "polarisation_of_plasmon_and_onset": "in the direction in which the crystal conducts best", "lowest_plasmon_eV": 15.05, "interband_onset_eV": null, "reflectance_percent": {"450 nm": 78, "550 nm": 80, "633 nm": 80, "650 nm": 80}, "permittivity_at_633_nm": {"ε1": -31, "ε2": 27}, "dip_in_reflectance": {"wavelength_nm": 440, "reflectance_percent": 78}, "interband_ε2": {"0.5 eV": 123, "0.75 eV": 75, "1 eV": 52, "1.25 eV": 41, "1.5 eV": 36, "2 eV": 24, "3 eV": 13, "5 eV": 2.4}, "plasmonic_quality_−ε1/ε2_at_633_nm": 1.2, "colour_CIELAB": {"L*": 91, "a*": 0, "b*": 1, "C*": 1}, "sunlight_absorbed_by_an_opaque_piece_percent": 17, "daylight_through_a_10_nm_film_percent": 13, "width_of_hyperbolic_range_eV": 0.0, "absorption_of_a_small_sphere_in_water_um2_per_um3": {"400 to 700 nm": 6.9, "700 to 1350 nm": 1.8}, "mean_interband_ε2_from_800_to_2500_nm": 59}, "structure": {"cell": {"a": 4.895, "b": 4.983, "c": 7.458, "alpha": 108.86, "beta": 101.75, "gamma": 99.57}, "sites": [["Ag", "1a", 0, 0, 0], ["Ag", "2i", 0.3098, 0.6131, 0.1099], ["Al", "1f", 0.5, 0, 0.5], ["Al", "2i", 0.0971, 0.1913, 0.6985], ["Al", "2i", 0.1981, 0.4055, 0.4027], ["Al", "2i", 0.3982, 0.79, 0.7988]], "relaxed_in": "r²SCAN", "starting_structure": "a calculated one from the Alexandria database"}, "ground_state": {"method": "r²SCAN", "program": "dft", "energy_above_hull_meV_per_atom": 37, "magnetic_order": "none"}, "notes_on_the_results": {"notes": ["The free electrons' plasma energy is 8.24 eV (8.8 at 47° from c, 8.5 at 47° from a and 7.3 at 43° from a). The plasmon is given for light polarised in the direction in which the crystal conducts best. With the transitions between bands, the lowest plasmon lies at 15.05 eV, where that polarisation's ε₁ rises through zero and ε₂, with the free electrons' part, is 0.54.", "For light polarised in the direction in which the crystal conducts best, the ε₂ of the transitions between bands is already over 1 at 0.3 eV, the lowest energy that is looked at, so no onset is given. A clear window, in which it stays under 1 just above the plasmon, is looked for only where the plasmon lies under 5 eV.", "At 633 nm, by axis, ε is −43 + 25i at 41° from a, −30 + 30i at 36° from b and −20 + 25i at 26° from c. Depending on the polarisation, the reflectance runs from 75 to 87%, a contrast of 12 points.", "The absorption of a small sphere of it in water has no strong, clear peak between 0.5 and 5 eV, but rises to 102 μm² per μm³ by 5 eV. The sphere's plasmon needs ε₁ near −3.5 and a small ε₂."]}, "run_times": {"this_property": ["r²SCAN single point with independent-particle optics (10 atoms, 440 k-points, 220-point k-mesh for the optics, 91 bands, k·p interpolation between the k-points): 52 s on 16 vCPUs (AMD EPYC)."]}}